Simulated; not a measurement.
{"formula": "C8H12Br2N5ORe", "space_group": "P-1", "property": "orbital make-up of the electronic states", "method": {"name": "r²SCAN+rVV10, with Löwdin's projections of the states", "program": "our DFT code", "known_error": "In our tests on 61 crystals, our DFT code and VASP agreed within 0.05 eV on a centre and 1 point on a share nine times in ten, but another choice of orbitals often changes a share by 10 to 60% of itself, and typically moves a centre by 0.1 eV, or by 0.3 for an early metal's d and 0.7 for a metal's p."}, "notes": ["Our DFT code projects the states on free atoms' orbitals, made orthogonal by Löwdin's method, and our own script averages over energy, so counts and shares are approximate.", "A shell's centre is the mean energy of the middle 80% of its filled states, over all its element's atoms, and its marks are the means around their 10% and 90% points. Its count includes its share of the bonds, so a formally empty shell has one too.", "What a shell has below the lowest energy that is counted, as in the 2s bands of N, O and F, is left out, so its count can be short.", "Energies are from the valence-band top, and states are counted down to −12 eV. A shell may have gaps between its marks, so its centre is a mean and needn't be a level. Weight in a distant band can pull a mark far out, and the centre too.", "The shares of the highest filled and the lowest empty state are means over any states that are degenerate with them. Those within 0.3 eV can differ, since a flatter band nearby can outweigh that state.", "The rest of the states lies in shells that aren't named, such as most elements' outer s, or in no orbital, as between the atoms. Most metals' empty p shells aren't projected on, so their neighbours' counts and shares take in part of that weight.", "These states are calculated without spin–orbit coupling, which would split Br 4p and Re 5d.", "The remaining notes are on the crystal's structure and ground state.", "In a crystal of molecules, the gap in r²SCAN+rVV10 was typically 35 to 45% narrower than by G₀W₀ in our tests."], "caution": "The crystal's structure or ground state is in some doubt; see the notes after the results.", "values": {"filled_shells": {"Re 5d": {"electrons_per_atom": 5.2, "centre_eV": -3.19, "lower_mark_eV": -8.7, "upper_mark_eV": -0.1}, "C 2p": {"electrons_per_atom": 2.7, "centre_eV": -6.61, "lower_mark_eV": -8.4, "upper_mark_eV": -3.7}, "O 2p": {"electrons_per_atom": 4.1, "centre_eV": -6.17, "lower_mark_eV": -8.8, "upper_mark_eV": -1.4}, "N 2p": {"electrons_per_atom": 3.5, "centre_eV": -5.91, "lower_mark_eV": -8.9, "upper_mark_eV": -3.6}, "H 1s": {"electrons_per_atom": 0.6, "centre_eV": -6.75, "lower_mark_eV": -8.6, "upper_mark_eV": -4.3}, "Br 4p": {"electrons_per_atom": 5.5, "centre_eV": -2.32, "lower_mark_eV": -3.6, "upper_mark_eV": -1.3}}, "shares_within_0.3_eV_of_the_valence_band_top_percent": {"Re 5d": 60, "C 2p": 20, "Br 4p": 16, "H 1s": 3, "the rest": 1}, "shares_within_0.3_eV_of_the_conduction_band_bottom_percent": {"N 2p": 37, "Re 5d": 25, "O 2p": 16, "C 2p": 13, "Br 4p": 3, "H 1s": 2, "the rest": 4}, "shares_of_the_highest_filled_state_percent": {"Re 5d": 58, "Br 4p": 19, "C 2p": 18, "H 1s": 2, "the rest": 1}, "shares_of_the_lowest_empty_state_percent": {"N 2p": 37, "Re 5d": 23, "O 2p": 16, "C 2p": 14, "Br 4p": 3, "H 1s": 2, "the rest": 4}}, "structure": {"cell": {"a": 8.032, "b": 9.127, "c": 9.613, "alpha": 91.47, "beta": 83.94, "gamma": 88.73}, "sites": [["Re", "2i", 0.178, 0.1661, 0.3449], ["C", "2i", 0.0231, 0.6984, 0.229], ["C", "2i", 0.0739, 0.846, 0.2535], ["C", "2i", 0.2042, 0.7769, 0.5387], ["C", "2i", 0.312, 0.9524, 0.906], ["C", "2i", 0.3485, 0.5148, 0.8217], ["C", "2i", 0.3775, 0.7714, 0.484], ["C", "2i", 0.4527, 0.3934, 0.8577], ["C", "2i", 0.4654, 0.9105, 0.8225], ["O", "2i", 0.2751, 0.0934, 0.6205], ["N", "2i", 0.0648, 0.7914, 0.5806], ["N", "2i", 0.1112, 0.964, 0.2801], ["N", "2i", 0.2341, 0.114, 0.5074], ["N", "2i", 0.4096, 0.1226, 0.2422], ["N", "2i", 0.4639, 0.7041, 0.115], ["H", "2i", 0.0188, 0.3502, 0.6707], ["H", "2i", 0.0795, 0.2996, 0.8369], ["H", "2i", 0.1274, 0.6316, 0.1776], ["H", "2i", 0.2039, 0.9157, 0.8555], ["H", "2i", 0.3068, 0.4935, 0.7184], ["H", "2i", 0.3038, 0.0714, 0.9223], ["H", "2i", 0.3113, 0.9, 1.0069], ["H", "2i", 0.2397, 0.5296, 0.8994], ["H", "2i", 0.388, 0.7556, 0.3703], ["H", "2i", 0.4219, 0.614, 0.8186], ["H", "2i", 0.4344, 0.8745, 0.5099], ["H", "2i", 0.4457, 0.6814, 0.5275], ["Br", "2i", 0.0928, 0.2668, 0.1131], ["Br", "2i", 0.2562, 0.4295, 0.4108]], "relaxed_in": "r²SCAN+rVV10", "starting_structure": "a measured one from the Crystallography Open Database"}, "ground_state": {"method": "r²SCAN+rVV10", "program": "our DFT code", "energy_above_hull_meV_per_atom": 292, "magnetic_order": "none"}, "notes_on_the_results": {"notes": ["The remaining notes are on the crystal's structure and ground state.", "The crystal's relaxation moved far from the starting structure.", "Its volume ends 8% smaller than in the measured structure from which it began. The calculation leaves out thermal and zero-point expansion."]}, "run_times": {"this_property": ["Our DFT code, r²SCAN+rVV10 single point with density of states (58 atoms, 36 k-points, 252-point k-mesh for the density of states): 2.8 min on 16 vCPUs (Intel Xeon)."]}}